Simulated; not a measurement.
{"formula": "MgCdTe2", "space_group": "Amm2", "property": "spin–orbit splittings at the band edges", "method": {"name": "r²SCAN with spin–orbit coupling", "program": "dft", "known_error": "In our tests on 11 semiconductors with no atom heavier than tellurium, r²SCAN's split-off energies were typically 5% under the measured ones (in Carrier and Wei, arXiv:cond-mat/0403409), while its gaps are usually too narrow, and its spin splittings have had only one test against measurement (Sakano et al., arXiv:1205.3005)."}, "notes": ["The bands, and so the gap, were made self-consistent with spin–orbit coupling, with no atom moved.", "The remaining notes are on the crystal's structure and ground state.", "The gap in r²SCAN+rVV10 is typically 20 to 30% too narrow, by our tests.", "With spin–orbit coupling a gap in r²SCAN+rVV10 is usually too narrow, so it needn't be nearer the real one than the gap without."], "caution": "The crystal's structure or ground state is in some doubt; see the notes after the results.", "structure": {"cell": {"a": 4.646, "b": 9.172, "c": 12.755}, "sites": [["Mg", "2a", 0, 0, 0], ["Mg", "2a", 0, 0, 0.2619], ["Cd", "4e", 0.5, 0.246, 0.5106], ["Te", "2b", 0.5, 0, 0.3804], ["Te", "2b", 0.5, 0, 0.8739], ["Te", "4d", 0, 0.2512, 0.1382]], "relaxed_in": "r²SCAN+rVV10", "starting_structure": "a calculated one from the Alexandria database"}, "values": {"r²SCAN_gap_without_the_coupling_eV": 1.91, "r²SCAN_gap_with_the_coupling_eV": 1.69, "valence_top_at": "Γ", "conduction_bottom_at": "Γ", "valence_spin_splitting_meV": 0, "valence_spin_splitting_coefficient_α_eV_Å": 0.14, "conduction_spin_splitting_meV": 0, "conduction_spin_splitting_coefficient_α_eV_Å": 0.18}, "ground_state": {"method": "r²SCAN+rVV10", "program": "dft", "energy_above_hull_meV_per_atom": 71, "magnetic_order": "none"}, "notes_on_the_results": {"notes": ["Without the coupling, the valence edge at Γ has three levels within 173 meV. With it, the second pair of levels there lies 100 meV lower than the first, and the third 635 meV lower. The closest fit to one threefold level has a split-off energy of 573 meV. That doesn't count as a value, since without the coupling another level lies 491 meV lower, and the coupling here may be strong enough to mingle the two.", "Without the coupling, the conduction edge isn't a threefold level that lies clear of the other bands, so it gets no split-off energy.", "Spins at the valence edge: the band's two branches lie within 1 meV of each other. Near Γ they part by 2αk, with a linear coefficient α of 0.14 eV Å along [0 1 0], 0.06 along [1 0 0], and next to nothing at right angles to both. The spins keep mostly to one axis, along [1 0 0]. Their component along it makes up 97% of their squared length, with each direction of k weighted by its splitting squared. By the same measure, Rashba's pattern makes up 67%. But the spin–orbit field that splits the branches keeps less to one axis than the spins do, since they follow it more fully along some axes than along others. The field's share, which is the largest α² over the sum of α² along α's three principal axes, is 84%, and counts as the overall share.", "Spins at the conduction edge: the band's two branches lie within 1 meV of each other. Near Γ they part by 2αk, with a linear coefficient α of 0.18 eV Å across [0 0 1] and next to nothing along it. The spins turn the opposite way to k as k goes round the point, in Dresselhaus's pattern. Their component along any one axis makes up at most 56% of their squared length, with each direction of k weighted by its splitting squared. By the same measure, Rashba's pattern makes up 0%.", "The remaining notes are on the crystal's structure and ground state.", "Another structure of this formula, one from the Materials Project in space group R3m, lies 68 meV per atom below the crystal."]}, "run_times": {"this_property": ["r²SCAN single point, 2 runs (8 atoms): 9 s (32 k-points) and 17 s (128 k-points) on 4 vCPUs (AMD EPYC).", "r²SCAN single point with band energies, 2 runs (8 atoms, 32 k-points): 12 s (bands at 10 k-points) and 23 s (bands at 63 k-points) on 4 vCPUs (AMD EPYC).", "r²SCAN+SOC single point with band energies (8 atoms, 32 k-points, with a search for the band edges over many further k-points): 31 s on 16 vCPUs (AMD EPYC).", "Together these used 12 vCPU-minutes."]}}